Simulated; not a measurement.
{"formula": "GdFeO3", "space_group": "Pnma", "property": "a calculation that gave no result", "of": "the optical frequencies, with the atoms that move in each", "method": {"name": "lattice dynamics at Γ, starting from the crystal as relaxed in optB88-vdW", "program": "VASP 6.6.1", "in_general": "The harmonic frequencies at the zone centre of the primitive cell are calculated in the ground state's own method and magnetic order, for a metal or an insulator. They leave out the longitudinal shift, anharmonicity and the rest of the zone, so they can't show that a crystal is stable. Against 15 or more crystals' measurements, r²SCAN's and HSE06's highest frequency was typically 2 or 3% off, more if soft. Our DFT code gives the force constants, or VASP the forces on displaced atoms, from which our own scripts take them. The scripts impose the crystal's symmetry and the acoustic sum rule, and find the modes."}, "notes": ["Its times may leave out other runs that it had begun."], "structure": {"cell": {"a": 5.667, "b": 7.653, "c": 5.335}, "sites": [["Gd", "4c", 0.0685, 0.25, 0.4821], ["Fe", "4a", 0, 0, 0], ["O", "4c", 0.4657, 0.25, 0.6045], ["O", "8d", 0.1963, 0.5537, 0.6948]], "relaxed_in": "optB88-vdW", "starting_structure": "a measured one from the Crystallography Open Database"}, "notes_on_the_results": {"notes": ["It was stopped before it finished."]}, "run_times": {"this_calculation": ["VASP, optB88-vdW forces in one displaced cell for Γ phonons, 2 runs (20 atoms, 180 k-points, spin-polarised): 2.6 to 3.3 h each on 16 vCPUs (AMD EPYC).", "VASP, optB88-vdW forces in one displaced cell for Γ phonons, unfinished (20 atoms, 180 k-points, spin-polarised): 4.0 h on 16 vCPUs (Intel Xeon).", "Together these used 159 vCPU-hours."]}}